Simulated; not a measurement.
{"formula": "InAlSe2", "space_group": "Cm", "property": "band gap", "method": {"name": "HSE06, without phonons or spin–orbit coupling, but for the values that name the coupling", "program": "dft", "known_error": "In our tests on 150 semiconductors to which it gave 1 to 4 eV, HSE06 missed the measured gap by 0.3 eV on average, and was up to about 1 eV too narrow in ionic ones."}, "notes": ["Coordinates of k are in the reciprocal axes of the conventional cell."], "structure": {"cell": {"a": 17.394, "b": 3.88, "c": 6.425, "beta": 100.97}, "sites": [["In", "2a", 0, 0, 0], ["In", "2a", 0.3792, 0, 0.6662], ["Al", "2a", 0.6186, 0, 0.5983], ["Al", "2a", 0.7558, 0, 0.1714], ["Se", "2a", 0.0427, 0, 0.4647], ["Se", "2a", 0.33, 0, 0.1099], ["Se", "2a", 0.6241, 0, 0.9761], ["Se", "2a", 0.7498, 0, 0.5423]], "relaxed_in": "r²SCAN+rVV10", "starting_structure": "a calculated one from the Alexandria database"}, "values": {"band_gap_eV": 1.17, "gap_type": "indirect", "valence_top_at": "zone-boundary point k = (1, 0, −0.5)", "conduction_bottom_at": "zone-boundary point k = (0.5, 0.5, 0)", "least_direct_gap_eV": 1.76, "least_direct_gap_at": "zone-boundary point k = (1, 0, −0.5)", "band_gap_with_spin_orbit_eV": 1.14}, "ground_state": {"method": "r²SCAN+rVV10", "program": "dft", "energy_above_hull_meV_per_atom": 68, "band_gap_eV": 0.94, "magnetic_order": "none"}, "notes_on_the_results": {"notes": ["The gap with spin–orbit coupling is HSE06's, less the 0.03 eV that the coupling takes from the gap in r²SCAN on this structure.", "The remaining notes are on the crystal's structure and ground state.", "The crystal lies 68 meV per atom above another structure of this formula, one from OQMD in space group I4/mcm."]}, "run_times": {"this_property": ["HSE06 single point with band energies (8 atoms, 100 k-points, bands at 5 k-points): 38 s on 16 vCPUs (Intel Xeon).", "r²SCAN single point, 2 runs (8 atoms): 14 s (48 k-points) and 31 s (200 k-points) on 4 vCPUs (Intel Xeon).", "r²SCAN single point with band energies, 4 runs (8 atoms, 48 k-points): from 16 s (bands at 15 k-points) to 40 s (bands at 88 k-points) on 4 vCPUs (Intel Xeon), summing to 95 s.", "r²SCAN+SOC single point with band energies (8 atoms, 48 k-points, with a search for the band edges over many further k-points): 45 s on 16 vCPUs (Intel Xeon).", "Together these used 31 vCPU-minutes.", "Of these, the runs added for a study of the band edges with spin–orbit coupling (methods run: r²SCAN, r²SCAN+SOC) used 21 vCPU-minutes.", "A calculation may also rest on runs that weren't added for it."]}}